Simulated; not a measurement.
{"formula": "Na2HPO3", "space_group": "P2_1/c", "property": "band gap under pressure", "method": {"name": "r²SCAN, from cells of slightly less and more volume with the shape and atoms relaxed, at 0 K", "program": "dft", "known_error": "In our tests of r²SCAN on nine mostly stiff crystals without moments, the gap's dE/d ln V was on average 1.0 eV from the measured one and its dE/dP 7 meV per GPa, though a soft crystal's error per GPa can be many times that."}, "notes": ["The remaining notes are on the crystal's structure and ground state.", "The gap in r²SCAN is typically 20 to 30% too narrow, by our tests."], "structure": {"cell": {"a": 4.987, "b": 6.92, "c": 10.723, "beta": 115.47}, "sites": [["Na", "4e", 0.0258, 0.0615, 0.2552], ["Na", "4e", 0.381, 0.1957, 0.6056], ["H", "4e", 0.4246, 0.5692, 0.5864], ["P", "4e", 0.2573, 0.7383, 0.5729], ["O", "4e", 0.0117, 0.1851, 0.9017], ["O", "4e", 0.1694, 0.6902, 0.9252], ["O", "4e", 0.4631, 0.6232, 0.1846]], "relaxed_in": "r²SCAN", "starting_structure": "a calculated one from the Materials Project"}, "values": {"gap_slope_with_pressure_meV_per_GPa": 144, "gap_slope_with_log_volume_eV": -4.98, "least_direct_gap_slope_with_log_volume_eV": -5.57, "hydrostatic_bulk_modulus_GPa": 34.5}, "ground_state": {"method": "r²SCAN", "program": "dft", "energy_above_hull_meV_per_atom": 0, "band_gap_eV": 6.55, "magnetic_order": "none"}, "notes_on_the_results": {"notes": ["With 2% less and more volume (steps of 0.02 in ln V), and the shape and atoms relaxed, the pressure changes by +0.73 and −0.65 GPa, which is a bulk modulus of 34.5 GPa. Each 1% of volume changes a by 0.51%, b by 0.39% and c by 0.17%, and the angles too.", "The r²SCAN gap changes by +101 meV when squeezed and by −98 meV when stretched, so dE/d ln V is −4.98 eV and dE/dP is 144.2 meV per GPa.", "The least direct gap changes by +112 meV when squeezed and by −111 meV when stretched, so its dE/d ln V is −5.57 eV and its dE/dP is 161.6 meV per GPa."]}, "run_times": {"this_property": ["r²SCAN relaxation in a fixed cell, 9 runs (28 atoms, 120 k-points): from 16 s (2 steps) to 36 s (6 steps) on 16 vCPUs (AMD EPYC), summing to 3.9 min.", "r²SCAN single point with band energies, 3 runs (28 atoms, 30 k-points, bands at 47 k-points): 10 to 11 s each on 16 vCPUs (AMD EPYC), summing to 32 s.", "Together these used 71 vCPU-minutes."]}}